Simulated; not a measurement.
{"formula": "MgAg7In2Sn2", "space_group": "I4/mmm", "property": "Bader charges", "method": {"name": "r²SCAN, with Bader's analysis of the density", "program": "our DFT code", "known_error": "In our tests on over 100 crystals, our DFT code's and VASP's mean charges of an element differed by 0.01 e in the median, and by about 0.3 e at most, in perchlorates, where our DFT code's match a calculation with all the electrons."}, "notes": ["Sites are numbered by element in the order of the structure's list, and are given only where an element's atoms differ by 0.05 e or more.", "A Bader charge is not an oxidation state: in a salt it's usually smaller, and in an alloy it also counts how the atoms share the space.", "Our own script averages the atoms' charges, and gives any maximum of the density on a bond between two like atoms of a non-metal or metalloid to those atoms.", "Electrons between the atoms, as in an electride, count as an atom's unless the density has a maximum there.", "The values leave out spin–orbit coupling.", "The remaining notes are on the crystal's structure and ground state.", "r²SCAN puts grey tin, the reference for Sn, about 0.1 eV per atom too far below white tin, the metal (against the real difference in Mehl et al., arXiv:2010.07168). So a metal's formation energy can be about 0.1 eV too high for each Sn atom, as our fit to measured intermetallics also finds, with a wide scatter. That changes its energy above the hull only where elemental Sn is a competing phase."], "structure": {"cell": {"a": 3.979, "c": 31.406}, "sites": [["Mg", "2a", 0, 0, 0], ["Ag", "2b", 0, 0, 0.5], ["Ag", "4e", 0, 0, 0.2707], ["Ag", "8g", 0, 0.5, 0.0689], ["In", "4e", 0, 0, 0.3623], ["Sn", "4e", 0, 0, 0.1821]], "relaxed_in": "r²SCAN", "starting_structure": "a calculated one from the Alexandria database"}, "values": {"mean_charges_e": {"Mg": 1.58, "Ag": -0.31, "In": 0.22, "Sn": 0.08}, "charges_of_unlike_sites_e": {"Ag1": -0.6, "Ag2": -0.16, "Ag3": -0.31}, "mean_basin_volumes_Å3": {"Mg": 6.0, "Ag": 20.9, "In": 22.0, "Sn": 26.1}}, "ground_state": {"method": "r²SCAN", "program": "our DFT code", "energy_above_hull_meV_per_atom": 123, "magnetic_order": "none"}, "notes_on_the_results": {"notes": ["The remaining notes are on the crystal's structure and ground state.", "The crystal's relaxation began in space group C2/m with 12 atoms in the primitive cell, and ended within 0.03 Å of the higher symmetry of space group I4/mmm."]}, "run_times": {"this_property": ["Our DFT code, r²SCAN single point with Bader charges (12 atoms, 405 k-points): 11 s on 16 vCPUs (AMD EPYC)."]}}